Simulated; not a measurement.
{"formula": "BaIr2PdGa4", "space_group": "R-3m", "property": "electric field gradients and quadrupole couplings", "method": {"name": "r²SCAN", "program": "our DFT code", "known_error": "These runs use's own PAW data, which differ from the ground state's."}, "notes": ["The gradients are for atoms at rest. Vzz is the tensor's principal value of largest size. A coupling is the size of eQVzz/h, for the isotope's tabulated quadrupole moment Q (Stone, IAEA, INDC(NDS)-0833, 2021). A site's number counts its element's sites in the structure's order.", "Spin–orbit coupling is left out, which can move the gradients at and beside Ir. In our tests it moved some heavy elements' by next to nothing, and Bi's in Bi₂Se₃ by over half."], "caution": "Some of these results are doubtful; see the notes after them.", "structure": {"cell": {"a": 4.268, "c": 28.902}, "sites": [["Ba", "3a", 0, 0, 0], ["Ir", "6c", 0, 0, 0.2247], ["Pd", "3b", 0, 0, 0.5], ["Ga", "6c", 0, 0, 0.1326], ["Ga", "6c", 0, 0, 0.4108]], "relaxed_in": "r²SCAN", "starting_structure": "a calculated one from the Alexandria database"}, "values": {"sites": {"Ba": {"Vzz_1e21_V_per_m2": -5.27, "asymmetry": 0.0, "isotope": "137Ba", "quadrupole_coupling_size_MHz": 30.1, "highest_NQR_line_MHz": 15.0}, "Ir": {"Vzz_1e21_V_per_m2": 2.02, "asymmetry": 0.0, "Vzz_axis": "along c (towards a neighbouring Ga)", "isotope": "191Ir", "quadrupole_coupling_size_MHz": 39.9, "highest_NQR_line_MHz": 20.0}, "Pd": {"Vzz_1e21_V_per_m2": 0.8, "asymmetry": 0.0, "isotope": "105Pd", "quadrupole_coupling_size_MHz": 12.7, "highest_NQR_line_MHz": 3.81}, "Ga1": {"Vzz_1e21_V_per_m2": 4.52, "asymmetry": 0.0, "isotope": "69Ga", "quadrupole_coupling_size_MHz": 18.7, "highest_NQR_line_MHz": 9.35}, "Ga2": {"Vzz_1e21_V_per_m2": 1.1, "asymmetry": 0.0, "isotope": "69Ga", "quadrupole_coupling_size_MHz": 4.54, "highest_NQR_line_MHz": 2.27}}}, "ground_state": {"method": "r²SCAN", "program": "our DFT code", "energy_above_hull_meV_per_atom": 82, "magnetic_order": "none"}, "notes_on_the_results": {"notes": ["At Ir, a coarser mesh of k-points changes the gradient by 7%.", "By Löwdin's projections in our DFT code, Ir's d orbitals hold 8.15 electrons, and dxy + dx²−y² − (dxz + dyz)/2 − dz² is −0.05, with z along the axis of Vzz. These counts move charge from anions to cations, so they compare only between sites with like neighbours, and to about 0.03 electron. A positive imbalance makes Vzz more positive, but uneven p orbitals, which aren't counted, often outweigh it.", "The gradient at Pd is what is left of large parts that cancel. In our repeats of gradients over 0.3 × 10²¹ V/m² that passed our other checks, our DFT code's and VASP's sizes differed by over a quarter at 3 of 36 sites of Pd.", "The gradient at Ir is less sure than the known error says.", "At Ba, Pd, Ga1 and Ga2, a coarser mesh of k-points may change the gradient by up to a quarter, or by 0.04 × 10²¹ V/m² where it is small."]}, "run_times": {"this_property": ["Our DFT code, r²SCAN single point with electric field gradients (8 atoms, 3,200 k-points): 1.7 min on 4 vCPUs (Intel Xeon).", "Our DFT code, r²SCAN single point with electric field gradients on a coarser k-mesh as a check (8 atoms, 1,350 k-points): 37 s on 4 vCPUs (Intel Xeon).", "Our DFT code, r²SCAN single point (8 atoms, 722 k-points): 19 s on 4 vCPUs (AMD EPYC).", "Together these used 11 vCPU-minutes."]}}